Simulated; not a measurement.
{"material": "amorphous Hf₅₉Ti₄₁ oxide", "family": "amorphous high-κ oxides", "design": {"base": "Hf", "second": "Ti", "second_percent": 41, "third": null, "third_percent": 0, "fourth": null, "fourth_percent": 0, "nitrogen": 0}, "nominal_atomic_percent": {"Hf": 19.67, "O": 66.67, "Ti": 13.67}, "method": "One cell of this glass, which learned potentials quenched from the melt and DFT then relaxed. One cell's values scatter about the glass's. Springs kept the hot anions from pairing. So fast a quench leaves more disorder than a real glass has, and the composition may really crystallise or unmix. VASP then calculated the cells in r²SCAN+rVV10 at one k-point, without spin. A cell counts as relaxed if no force is over 0.15 eV/Å. A learned potential proposes how the ions follow a strain or a field, and directions in which it slides are pinned. That can leave one cell's modulus a fifth too high. The moduli are Voigt's averages, an upper bound. Neighbours are counted within 1.32 times the cation's usual distance to its three nearest anions, and their means are over the cations. The mean bond length averages each kind of bond's median. The formation energy is from the elements' crystals and molecules, whose runs had their own cutoff and k-meshes, with no correction. The electrons' responses are plain r²SCAN's. The spectrum is of independent electrons on a finer mesh, with the empty bands raised by HSE06's shift. Tauc's line is fitted where α is 30,000 to 200,000 per cm, and no gap is given where it ends well below the cells' lowest transitions. The index is at 633 nm, from ε∞ in a finite field, with that spectrum's dispersion.", "check_against_measurements": {"summary": "Against measurements on dense films and bulk glasses of oxides and oxynitrides, this method's mean error, and its root-mean-square error in a change, were: density 1% low and 5% (45 cases); Young's modulus 18% low and 21% (29 cases); index 1% high and 3% (34 cases); dielectric constant κ 3% low and 37% (76 cases); Tauc gap 13% low and 23% (31 cases, and 1 with no value). Over amorphous materials of all sorts, they were 1% high and 2% for 50 bond lengths, and 1% high and 13% for 53 coordination numbers. No formation energy or thermal conductivity was compared.", "properties": {"density": {"bar": "met", "least_change_taken_as_resolved": "12%"}, "Young's modulus": {"bar": "missed, with an error in a change of 21% (23% among films), against a bar of 11% and 64% for predicting no change", "least_change_taken_as_resolved": "26%"}, "refractive index": {"bar": "missed, with an error in a change of 4.1% among films, against a bar of 3.5% and 19% for predicting no change", "least_change_taken_as_resolved": "7%"}, "dielectric constant κ": {"bar": "missed, with an error in a change of 37% (45% among films), against a bar of 15% and 90% for predicting no change", "least_change_taken_as_resolved": "57%"}, "Tauc gap": {"bar": "missed, with an error in a change of 23%, against a bar of 9% and 39% for predicting no change", "least_change_taken_as_resolved": "26%"}, "mean bond length": {"bar": "missed, with an error in a change of 2.7% among films, against a bar of 2% and 22% for predicting no change", "least_change_taken_as_resolved": "4%"}, "mean coordination number": {"bar": "missed, with an error in a change of 13% (15% among films), against a bar of 10% and 69% for predicting no change", "least_change_taken_as_resolved": "17%"}}}, "atoms_in_the_cell": {"Hf": 20, "O": 66, "Ti": 13}, "density_g_per_cm3": 7.347, "youngs_modulus_gpa": 138.596, "mean_coordination": 6.091, "mean_bond_length_angstrom": 2.039, "formation_energy_ev_per_atom": -3.563, "bulk_modulus_gpa": 137.946, "shear_modulus_gpa": 52.004, "failures": [], "structure_from_the_learned_potential": {"cubic_cell_side_angstrom": 10.616, "positions_angstrom": {"Hf": [[7.656, 2.55, 4.317], [2.981, 4.94, 1.272], [10.43, 1.532, 7.245], [7.035, 5.348, 6.07], [4.549, 2.506, 8.473], [8.885, 1.705, 1.525], [7.781, 3.051, 9.237], [0.754, 7.166, 2.229], [8.353, 7.646, 2.684], [10.464, 5.422, 7.096], [3.409, 0.657, 5.849], [9.084, 6.829, 10.115], [4.891, 7.992, 6.015], [9.394, 9.888, 9.173], [5.749, 5.644, 9.117], [0.512, 3.722, 9.568], [2.338, 0.294, 9.285], [9.303, 8.366, 6.293], [5.393, 1.885, 0.963], [10.258, 4.568, 3.904]], "O": [[1.264, 2.105, 8.679], [6.116, 3.814, 5.021], [10.572, 8.665, 10.499], [4.983, 9.98, 4.503], [10.382, 5.628, 9.189], [3.442, 2.692, 6.742], [2.07, 6.702, 0.732], [10.321, 0.57, 2.654], [6.223, 2.768, 2.724], [3.799, 0.577, 7.888], [1.662, 4.716, 7.965], [9.488, 3.105, 10.564], [7.682, 0.72, 3.089], [6.997, 4.326, 7.783], [0.812, 4.689, 5.508], [4.311, 4.558, 8.035], [5.826, 6.643, 7.304], [4.396, 8.206, 1.627], [9.648, 6.403, 3.773], [3.342, 4.327, 4.789], [9.798, 1.677, 5.195], [4.16, 5.736, 10.477], [3.178, 9.129, 6.463], [7.909, 8.263, 0.604], [9.153, 3.166, 2.892], [4.274, 1.846, 4.461], [1.906, 9.016, 1.991], [7.311, 1.923, 0.336], [1.477, 1.151, 6.023], [9.041, 8.044, 8.42], [1.55, 2.094, 3.262], [3.739, 1.734, 10.196], [8.772, 1.356, 8.532], [6.081, 6.756, 4.794], [6.34, 1.742, 8.106], [10.054, 8.714, 2.471], [2.916, 9.056, 9.777], [3.924, 7.8, 4.09], [8.957, 10.235, 7.011], [6.919, 6.217, 2.332], [8.631, 4.194, 5.169], [1.503, 7.361, 4.157], [1.482, 0.665, 0.559], [1.707, 3.52, 0.591], [0.553, 10.413, 8.33], [7.59, 5.53, 9.93], [9.833, 3.512, 7.777], [0.524, 7.437, 6.666], [9.75, 6.363, 1.312], [5.718, 3.474, 9.986], [8.214, 8.747, 4.614], [9.436, 0.199, 0.351], [3.86, 3.144, 1.937], [5.389, 7.747, 9.761], [7.086, 1.019, 5.556], [2.332, 10.174, 4.287], [3.716, 0.575, 2.102], [6.332, 9.378, 6.582], [8.724, 6.387, 6.491], [6.558, 8.717, 2.869], [5.708, 10.537, 0.649], [1.511, 5.249, 2.856], [4.192, 5.608, 2.817], [3.258, 6.428, 6.099], [7.239, 9.916, 9.083], [0.145, 9.541, 5.269]], "Ti": [[6.859, 10.08, 4.26], [3.001, 4.493, 6.744], [1.635, 8.516, 5.585], [3.472, 9.568, 2.915], [4.704, 3.37, 3.815], [3.633, 7.697, 0.054], [2.936, 6.081, 4.266], [0.263, 9.886, 1.247], [2.354, 1.889, 1.71], [7.163, 0.222, 7.332], [5.525, 7.083, 2.954], [0.501, 0.738, 4.323], [6.433, 9.127, 10.505]]}}, "structure_relaxed_by_dft": {"cubic_cell_side_angstrom": 10.586, "positions_angstrom": {"Hf": [[7.681, 2.539, 4.317], [2.976, 4.924, 1.272], [10.388, 1.526, 7.227], [7.012, 5.329, 6.049], [4.525, 2.5, 8.439], [8.862, 1.726, 1.502], [7.765, 3.049, 9.214], [0.748, 7.158, 2.228], [8.33, 7.607, 2.681], [10.424, 5.397, 7.078], [3.405, 0.66, 5.819], [9.049, 6.801, 10.08], [4.875, 7.954, 6.006], [9.356, 9.86, 9.156], [5.724, 5.613, 9.091], [0.527, 3.718, 9.541], [2.322, 0.302, 9.253], [9.264, 8.334, 6.28], [5.38, 1.896, 0.949], [10.264, 4.546, 3.891]], "O": [[1.265, 2.096, 8.651], [6.14, 3.792, 4.994], [10.536, 8.625, 10.484], [4.959, 9.944, 4.483], [10.355, 5.613, 9.156], [3.418, 2.672, 6.701], [2.063, 6.684, 0.735], [10.3, 0.584, 2.652], [6.233, 2.757, 2.701], [3.78, 0.578, 7.86], [1.651, 4.687, 7.957], [9.469, 3.095, 10.54], [7.669, 0.722, 3.062], [6.967, 4.308, 7.756], [0.865, 4.689, 5.502], [4.296, 4.54, 7.986], [5.808, 6.619, 7.284], [4.371, 8.18, 1.612], [9.653, 6.391, 3.767], [3.37, 4.319, 4.768], [9.744, 1.682, 5.182], [4.122, 5.703, 10.421], [3.171, 9.11, 6.437], [7.891, 8.235, 0.599], [9.151, 3.17, 2.882], [4.288, 1.836, 4.441], [1.894, 8.995, 1.998], [7.288, 1.91, 0.315], [1.459, 1.148, 6.006], [9.009, 8.013, 8.394], [1.542, 2.121, 3.266], [3.717, 1.73, 10.163], [8.749, 1.34, 8.522], [6.07, 6.74, 4.775], [6.32, 1.743, 8.079], [10.009, 8.701, 2.476], [2.897, 9.03, 9.738], [3.909, 7.769, 4.071], [8.918, 10.202, 6.993], [6.897, 6.18, 2.321], [8.649, 4.192, 5.171], [1.495, 7.35, 4.159], [1.476, 0.665, 0.563], [1.699, 3.507, 0.6], [0.543, 10.374, 8.306], [7.576, 5.479, 9.898], [9.793, 3.492, 7.768], [0.516, 7.403, 6.659], [9.71, 6.353, 1.318], [5.685, 3.469, 9.951], [8.167, 8.728, 4.606], [9.413, 0.202, 0.354], [3.858, 3.139, 1.932], [5.376, 7.705, 9.739], [7.07, 1.006, 5.529], [2.318, 10.163, 4.276], [3.701, 0.576, 2.104], [6.277, 9.355, 6.593], [8.692, 6.368, 6.467], [6.533, 8.694, 2.834], [5.671, 10.511, 0.644], [1.516, 5.238, 2.851], [4.186, 5.59, 2.806], [3.249, 6.414, 6.087], [7.212, 9.88, 9.066], [0.127, 9.512, 5.257]], "Ti": [[6.836, 10.061, 4.216], [2.974, 4.466, 6.708], [1.619, 8.493, 5.593], [3.473, 9.543, 2.907], [4.722, 3.36, 3.79], [3.611, 7.669, 0.036], [2.924, 6.065, 4.258], [0.253, 9.859, 1.25], [2.338, 1.888, 1.71], [7.128, 0.22, 7.313], [5.504, 7.061, 2.93], [0.497, 0.733, 4.315], [6.407, 9.096, 10.485]]}}, "run_times": ["melt and quench on the learned potential PET-MAD-S 1.6 (with VASP's single points, to correct its pressure), 3 runs (102 atoms): 5,395 to 6,738 s each on 4 vCPUs (AMD EPYC).", "r²SCAN+rVV10 relaxation in VASP, 6 runs (99 to 102 atoms): 433 to 1,187 s each on 16 vCPUs (AMD EPYC, Intel Xeon).", "r²SCAN response to a field in VASP, 4 runs (102 atoms): 888 to 1,934 s each on 16 vCPUs (AMD EPYC, Intel Xeon).", "r²SCAN+rVV10 force constants in VASP, 4 runs (102 atoms): 697 to 2,130 s each on 16 vCPUs (AMD EPYC, Intel Xeon).", "r²SCAN+rVV10 elastic constants in VASP, 6 runs (99 to 102 atoms): 1,168 to 3,913 s each on 16 vCPUs (AMD EPYC, Intel Xeon).", "HSE06 levels in VASP, 4 runs (102 atoms): 179 to 369 s each on 16 vCPUs (AMD EPYC, Intel Xeon).", "r²SCAN optical spectrum in VASP, 4 runs (102 atoms): 530 to 974 s each on 16 vCPUs (AMD EPYC, Intel Xeon).", "melt and quench on the learned potential PET-MAD-S 1.6, 3 runs (99 to 102 atoms): 3,831 to 4,366 s each on 4 vCPUs (Intel Xeon)."]}